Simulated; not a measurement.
{"material": "amorphous Ta₉₀Si₁₀ oxide", "family": "optical oxide films and glasses", "design": {"base": "Ta", "second": "Si", "second_percent": 10, "third": null, "third_percent": 0, "fourth": null, "fourth_percent": 0}, "nominal_atomic_percent": {"O": 71.01, "Si": 2.9, "Ta": 26.09}, "method": "The learned potential PET-MAD-S 1.6 cooled 6 melts of about 100 atoms (starting temperature 4200 to 4500 K) at 92 to 98 K/ps, with its pressure corrected to DFT's, to 45% of their starting temperature, and then to 300 K in a few ps. r²SCAN+rVV10 then relaxed each glass's atoms and volume at 0 K. Springs kept the hot anions from pairing. So fast a quench leaves more disorder than a real glass has, and the composition may really crystallise or unmix. VASP then calculated the cells in r²SCAN+rVV10 at one k-point, without spin. A cell counts as relaxed if no force is over 0.15 eV/Å. A learned potential proposes how the ions follow a strain or a field, and directions in which it slides are pinned. That can leave one cell's modulus a fifth too high. The moduli are Voigt's averages, an upper bound. Neighbours are counted within 1.32 times the cation's usual distance to its three nearest anions, and their means are over the cations. The mean bond length averages each kind of bond's median. The formation energy is from the elements' crystals and molecules, whose runs had their own cutoff and k-meshes, with no correction. The electrons' responses are plain r²SCAN's. The spectrum is of independent electrons on a finer mesh, with the empty bands raised by HSE06's shift. Tauc's line is fitted where α is 30,000 to 200,000 per cm, and no gap is given where it ends well below the cells' lowest transitions. The index is at 633 nm, from ε∞ in a finite field, with that spectrum's dispersion.", "check_against_measurements": {"summary": "Against measurements on dense films and bulk glasses of oxides and oxynitrides, this method's mean error, and its root-mean-square error in a change, were: density 1% low and 5% (45 cases); Young's modulus 18% low and 21% (29 cases); index 1% high and 3% (34 cases); dielectric constant κ 3% low and 37% (76 cases); Tauc gap 13% low and 23% (31 cases, and 1 with no value). Over amorphous materials of all sorts, they were 1% high and 2% for 50 bond lengths, and 1% high and 13% for 53 coordination numbers. No formation energy or thermal conductivity was compared.", "properties": {"density": {"bar": "met", "least_change_taken_as_resolved": "12%"}, "Young's modulus": {"bar": "missed, with an error in a change of 21% (23% among films), against a bar of 11% and 64% for predicting no change", "least_change_taken_as_resolved": "26%"}, "refractive index": {"bar": "missed, with an error in a change of 4.1% among films, against a bar of 3.5% and 19% for predicting no change", "least_change_taken_as_resolved": "7%"}, "dielectric constant κ": {"bar": "missed, with an error in a change of 37% (45% among films), against a bar of 15% and 90% for predicting no change", "least_change_taken_as_resolved": "57%"}, "Tauc gap": {"bar": "missed, with an error in a change of 23%, against a bar of 9% and 39% for predicting no change", "least_change_taken_as_resolved": "26%"}, "mean bond length": {"bar": "missed, with an error in a change of 2.7% among films, against a bar of 2% and 22% for predicting no change", "least_change_taken_as_resolved": "4%"}, "mean coordination number": {"bar": "missed, with an error in a change of 13% (15% among films), against a bar of 10% and 69% for predicting no change", "least_change_taken_as_resolved": "17%"}}}, "density_g_per_cm3": {"mean": 6.895, "standard_error": 0.069, "cells": 6}, "youngs_modulus_gpa": {"mean": 90.009, "standard_error": 4.012, "cells": 6}, "refractive_index": {"mean": 2.048, "standard_error": 0.003, "cells": 4}, "static_dielectric_constant": {"mean": 16.181, "standard_error": 0.102, "cells": 4}, "tauc_gap_ev": {"mean": 4.754, "standard_error": 0.029, "cells": 4}, "mean_coordination": {"mean": 5.408, "standard_error": 0.048, "cells": 6}, "mean_bond_length_angstrom": {"mean": 1.924, "standard_error": 0.002, "cells": 6}, "formation_energy_ev_per_atom": {"mean": -3.01, "standard_error": 0.005, "cells": 6}, "reuss_lower_bound_on_youngs_modulus_gpa": 82.493, "neighbours": {"O": {"Si": {"number": 0.169, "median_distance_angstrom": 1.62}, "Ta": {"number": 2.04, "median_distance_angstrom": 1.949}}, "Si": {"O": {"number": 4.0, "median_distance_angstrom": 1.62}}, "Ta": {"O": {"number": 5.571, "median_distance_angstrom": 1.949}}}, "spectrum": {"note": "Near and below the gap it includes the defect states that so fast a quench leaves.", "photon_energy_ev": [3.8, 4.3, 4.8, 5.3, 5.8, 6.3, 6.8, 7.3, 7.8], "epsilon_2": [0.0, 0.0, 0.043, 0.931, 3.157, 4.85, 5.293, 5.021, 4.55]}, "notes_on_the_results": {"remarks": ["HSE06's highest filled and lowest empty levels at Γ, which may be a defect's, lie 4.78, 4.80, 4.73, 4.90 eV apart in the cells. It puts the six levels on each side of the gap 1.06 eV further apart, on average, than r²SCAN does.", "Tauc's line is fitted to the cells' mean r²SCAN spectrum of independent electrons, raised by that much, where α is 30,000 to 200,000 cm⁻¹. α first reaches 10,000 cm⁻¹ at 4.90 eV and 100,000 cm⁻¹ at 5.35 eV.", "The cells' own indices are 2.051, 2.050, 2.039, 2.054, and those cells' mean density is 7.003 g/cm³."]}, "run_times": ["melt and quench on the learned potential PET-MAD-S 1.6, 6 runs (100 atoms): 4,510 to 5,282 s each on 4 vCPUs (AMD EPYC, Intel Xeon).", "r²SCAN+rVV10 relaxation in VASP, 6 runs (100 atoms): 278 to 1,186 s each on 16 vCPUs (AMD EPYC, Intel Xeon).", "r²SCAN response to a field in VASP, 4 runs (100 atoms): 1,185 to 2,287 s each on 16 vCPUs (AMD EPYC, Intel Xeon).", "r²SCAN response to a field in VASP (again, by damped steps, as the Born charges had missed their sum rule), 4 runs (100 atoms): 3,144 to 5,110 s each on 16 vCPUs (AMD EPYC).", "r²SCAN+rVV10 force constants in VASP, 4 runs (100 atoms): 480 to 802 s each on 16 vCPUs (AMD EPYC, Intel Xeon).", "r²SCAN+rVV10 elastic constants in VASP, 6 runs (100 atoms): 805 to 1,186 s each on 16 vCPUs (AMD EPYC, Intel Xeon).", "HSE06 levels in VASP, 4 runs (100 atoms): 197 to 273 s each on 16 vCPUs (AMD EPYC, Intel Xeon).", "r²SCAN optical spectrum in VASP, 4 runs (100 atoms): 574 to 977 s each on 16 vCPUs (AMD EPYC)."]}